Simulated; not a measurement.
{"formula": "Rh2Zn11", "space_group": "I-43m", "property": "core-level shift in X-ray photoemission", "of": {"line": "Rh 3d", "reference": "rhodium, in space group 225"}, "method": {"name": "r²SCAN without spin–orbit coupling, with a core electron lifted to the Fermi level on one atom in a supercell of 26 atoms, and the valence electrons relaxed (ΔSCF). Our own script subtracts the reference crystal's result", "program": "VASP 6.6.1", "known_error": "In our tests on 43 lines of metals it missed the measured shifts by 0.3 eV on average, and Pd's and Pt's in intermetallics were about 0.6 too high."}, "notes": ["A positive shift is a higher binding energy than the reference's. The initial-state part is from the level's depth in the ground state, and the screening part is positive where the hole is screened less well than in the reference. Satellites, vibrations and surfaces are left out.", "The level's depth is from the crystal's own cell, and the screening part from two runs of the supercell with the same settings, with the hole and without. There the hole's atom is a species of its own, and the others may have softer PAW files.", "The reference was calculated at its measured structure."], "values": {"binding_energy_from_the_fermi_level_eV": 306.63, "binding_energy_shift_eV": -0.57, "initial_state_part_eV": -0.86, "screening_part_eV": 0.28, "counted_from": "the Fermi level", "reference_counted_from": "the Fermi level"}, "structure": {"cell": {"a": 8.987}, "sites": [["Rh", "8c", 0.1725, 0.1725, 0.1725], ["Zn", "8c", 0.3934, 0.3934, 0.3934], ["Zn", "12e", 0.3557, 0, 0], ["Zn", "24g", 0.1906, 0.1906, 0.4583]], "relaxed_in": "r²SCAN", "starting_structure": "a calculated one from the Materials Project"}, "ground_state": {"method": "r²SCAN", "program": "our DFT code", "energy_above_hull_meV_per_atom": 0, "magnetic_order": "none"}, "run_times": {"this_property": ["VASP, r²SCAN ground state with its core levels, 2 runs: 19 s (1 atom, 25×25×25 k-mesh) and 31 min (26 atoms, 7×7×7 k-mesh) on 16 vCPUs (AMD EPYC).", "VASP, r²SCAN ΔSCF core-level binding energy from a ground state and a core-hole run, 2 runs (4×4×4 k-mesh): 7.0 min (27 atoms) and 7.6 min (26 atoms) on 16 vCPUs (AMD EPYC).", "Together these used 12 vCPU-hours.", "Its runs, timed or not, include those on its reference."]}}